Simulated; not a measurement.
{"film": "amorphous In₂O₃", "guest": "Sn", "charge": "+4", "method": "Plane-wave PAW DFT in our DFT code, at Γ, in fixed periodic cells with one added atom of the guest. Many starts were proposed by a learned potential, and r²SCAN found every structure here, with a cutoff of 330 eV, coarse grids and a held total spin. Energies are single points at those structures, with a free spin and the program's search for lower electronic states, in r²SCAN, r²SCAN+rVV10 and PBEsol at 570 eV, and in HSE06 and DD-PBE0 at 510 eV. (The cutoffs are smooth, and the program's warnings quote their upper ends, 10% higher.) Another method may prefer another site, spin or path than r²SCAN's. DD-PBE0 is PBE0 with 1/ε∞ of exact exchange, here 0.23. A full shell with a wide gap was tested for a magnetic state only in r²SCAN. There is no spin–orbit coupling, and no thermal or zero-point term. A cell's highest filled and lowest empty Kohn–Sham levels are given where they lie at the guest, shifted for its images, which can put them outside the gap.", "cells": "The film is modelled by 6 periodic cells, with no surface, which were chosen from 8 for a low energy and a wide gap. First the learned potential PET-MAD-S 1.6 quenched them from the melt at a median rate of about 60 K/ps, with springs to keep hot anions from pairing. r²SCAN, in an earlier build of our DFT code, then aged each by keeping whichever of over 100 local disturbances lowered it, and r²SCAN+rVV10 relaxed it to zero stress. This record uses 2 of them.", "check_against_measurements": "This film and charge haven't been checked. In the method's main check, which it missed, singly charged ions' barriers in SiO₂ and As₂Se₃ were about a quarter too low. Six looser comparisons were from 56% too low to 31% too high, and four disputed or doubtful measurements were missed by factors of 2 to 9.", "known_errors": "Cells' barriers scatter by a median 21% of their mean. A missed chain leaves a barrier too high, and a missed site too low. Searched twice as hard from another seed, 11 barriers under 2.8 eV moved by a mean of 7% (37% at worst). Higher ones are usually too high: 11 moved by a mean of 12% (39% at worst), mostly downwards. The RPA, at r²SCAN's structures, differed from 113 full shells' barriers by a mean of 4%, and VASP's r²SCAN from 14 barriers by 1%. In cells four times as large, 9 barriers at charge +1 moved by a mean of 1.4%, and 3 other saddles weren't found again. Real films have rarer and deeper traps, and other defects, than a few small cells do.", "film_alone": {"atoms_in_a_cell": {"In": 42, "O": 63}, "density_g_per_cm3": 7.13, "r²SCAN_permittivity_at_Γ_as_a_median_of_three_cells": {"static": 15.25, "optical": 4.4}, "gap_at_Γ_eV": {"r²SCAN": 1.14, "r²SCAN+rVV10": 1.1, "PBEsol": 0.56, "HSE06": 2.1, "DD-PBE0": 2.64}}, "definitions": "A cell's barrier is the highest top on the lowest chain of hops found that takes the guest from its lowest site to a site at least 10 Å away, and counts from the lowest site. The search, in r²SCAN, pulled the guest from the low sites in many directions, ran elastic bands between some of them, converged the saddles that mattered, and relaxed to both sides of each. The other methods were run only at the first site and r²SCAN's one or two highest tops, so they can miss their own highest. It's that atom's own barrier, with no field and no other defect. The charge is the whole cell's, and the barrier has no correction for its images. The film's strain energy is that of its atoms as they stand, with the guest taken away, over the untouched film. Its lasting change compares the last site with the first, each emptied and relaxed. Two of the film's atoms count as bonded up to 0.33 Å over their covalent radii's sum, unless both are Si, Ge, B or P and they share two or more N, O or C neighbours. A bond is listed as broken or made only if their distance also changes by over 0.5 Å, and a metal's contacts with metals, Si or Ge aren't listed.", "this_charge's_mean_energy_over_the_stablest_at_mid-gap_eV": {"r²SCAN": 0.0, "HSE06": 0.0}, "mean_barrier_eV": {"r²SCAN": 3.56, "r²SCAN+rVV10": 3.57, "PBEsol": 3.26, "HSE06": 3.47, "DD-PBE0": 3.47}, "methods_spread_percent_of_r²SCAN's": 9, "methods_agree_on_the_cells'_order": true, "rates": {"about": "log₁₀ of the rate a second of such a move, from each method's mean barrier, with an assumed prefactor of 10¹³ a second, no field, and the film and the charge unchanged. An error of 0.2 eV is 1.5 powers of ten at 400 °C.", "100 °C": {"r²SCAN": -35.1, "r²SCAN+rVV10": -35.2, "PBEsol": -31.0, "HSE06": -33.9, "DD-PBE0": -33.9, "r²SCAN's_slowest_and_fastest_cells": [-42.3, -28.0]}, "400 °C": {"r²SCAN": -13.7, "r²SCAN+rVV10": -13.7, "PBEsol": -11.4, "HSE06": -13.0, "DD-PBE0": -13.0, "r²SCAN's_slowest_and_fastest_cells": [-17.6, -9.7]}}, "by_cell": {"cell 1": {"search": "7 paths that a learned potential proposed, 183 pulls and 6 bands met 158 sites and 26 converged saddles, in 9,309 force calls, of which the last 4,684 gained little or nothing.", "barrier_eV": {"r²SCAN": 3.03, "r²SCAN+rVV10": 3.05, "PBEsol": 2.76, "HSE06": 2.92, "DD-PBE0": 2.94}, "r²SCAN": {"lowest_site": {"film's_bonds_changed": {"broken": {"In–O": 13}, "made": {"In–O": 11}}, "neighbours_Å": "O 2.03, O 2.03, O 2.06, O 2.07, O 2.09, O 2.21", "guest's_Bader_charge_e": 2.55, "cell's_moment_μB": 0, "film's_strain_energy_eV": 8.99, "atoms_within_3.6_Å_of_the_guest_xyz": "O -1.77 -0.83 0.55; O 1.64 0.81 -0.89; O -0.74 -0.54 -1.85; O 0.50 1.01 1.74; O 0.94 -1.67 0.84; O -1.33 1.75 -0.29; In 2.16 2.18 0.66; In -1.95 -2.54 -0.72; In -0.90 2.69 1.70; In -2.91 0.56 -1.48; In -0.01 0.77 -3.37"}, "highest_top": {"distance_from_the_lowest_site_Å": 4.4, "film's_bonds_changed_since_then": {"broken": {"In–O": 15}, "made": {"In–O": 15}}, "neighbours_Å": "O 1.97, O 2.04, O 2.04, O 2.06, O 2.08", "guest's_Bader_charge_e": 2.44, "cell's_moment_μB": 0, "film's_strain_energy_eV": 8.18, "atoms_within_3.6_Å_of_the_guest_xyz": "O -0.76 1.15 -1.41; O -1.76 -1.01 0.14; O 0.30 -1.73 -1.04; O 0.70 1.58 1.13; O 0.47 -0.94 1.79; In -1.53 -0.93 -2.20; O -2.15 1.43 1.21; In -0.71 0.64 2.76; In 2.40 0.57 1.65; In -0.84 -2.81 0.86; O 3.33 -0.25 -0.01; In 0.61 2.41 -2.47; In -2.73 2.09 -0.71; O 1.89 0.84 -2.84"}, "hops": [{"top_eV": 2.79, "top_is": "a site with next to no barrier beside it", "neighbours_at_the_top_Å": "O 1.92, O 1.94, O 1.95, O 2.00", "next_site_eV": 1.0, "neighbours_there_Å": "O 2.03, O 2.04, O 2.04, O 2.08, O 2.08, O 2.15", "guest_moves_Å": 2.2, "film's_largest_move_Å": 2.7, "lesser_sites_passed": 3}, {"top_eV": 2.41, "neighbours_at_the_top_Å": "O 1.97, O 2.04, O 2.05, O 2.06, O 2.14", "next_site_eV": 0.98, "neighbours_there_Å": "O 2.01, O 2.05, O 2.05, O 2.09, O 2.09", "guest_moves_Å": 1.6, "film's_largest_move_Å": 2.3, "lesser_sites_passed": 2}, {"top_eV": 3.03, "neighbours_at_the_top_Å": "O 1.97, O 2.04, O 2.04, O 2.06, O 2.08", "next_site_eV": 1.27, "neighbours_there_Å": "O 1.95, O 1.99, O 2.07, O 2.10, O 2.11, O 2.20", "guest_moves_Å": 2.9, "film's_largest_move_Å": 2.4, "lesser_sites_passed": 2}, {"top_eV": 2.23, "neighbours_at_the_top_Å": "O 1.91, O 1.92, O 1.94, O 2.02", "next_site_eV": 0.67, "neighbours_there_Å": "O 2.02, O 2.03, O 2.03, O 2.06, O 2.11, O 2.16", "guest_moves_Å": 3.2, "film's_largest_move_Å": 1.2, "lesser_sites_passed": 2}, {"top_eV": 2.41, "neighbours_at_the_top_Å": "O 1.96, O 2.01, O 2.04, O 2.16, O 2.42, O 2.44, O 2.55", "next_site_eV": 1.61, "neighbours_there_Å": "O 2.00, O 2.01, O 2.05, O 2.06, O 2.10, O 2.26", "guest_moves_Å": 3.7, "film's_largest_move_Å": 1.3, "lesser_sites_passed": 2}, {"top_eV": 2.5, "neighbours_at_the_top_Å": "O 1.94, O 1.97, O 2.00, O 2.05, O 2.58", "next_site_eV": 2.12, "neighbours_there_Å": "O 1.98, O 1.99, O 2.07, O 2.10, O 2.13, O 2.30", "guest_moves_Å": 1.5, "film's_largest_move_Å": 1.2}], "film's_bonds_changed_at_the_end": {"broken": {"In–O": 15}, "made": {"In–O": 15}}, "lasting_change_in_the_film_eV": -2.63}}, "cell 2": {"search": "10 paths that a learned potential proposed, 627 pulls and 22 bands met 461 sites and 91 converged saddles, in 35,193 force calls, of which the last 1,463 gained little or nothing.", "barrier_eV": {"r²SCAN": 4.09, "r²SCAN+rVV10": 4.08, "PBEsol": 3.75, "HSE06": 4.01, "DD-PBE0": 4.01}, "r²SCAN": {"lowest_site": {"film's_bonds_changed": {"broken": {"In–O": 10}, "made": {"In–O": 11}}, "neighbours_Å": "O 1.99, O 2.00, O 2.01, O 2.06, O 2.10", "guest's_Bader_charge_e": 2.5, "cell's_moment_μB": 0, "film's_strain_energy_eV": 5.59, "atoms_within_3.6_Å_of_the_guest_xyz": "O -0.86 -1.76 0.33; O 1.74 0.76 0.62; O -1.05 1.41 -0.97; O 0.79 -0.81 -1.72; O -1.12 0.53 1.69; O 1.72 -2.10 0.58; In 2.89 -0.27 -1.02; In 0.11 -2.83 -1.24; In -2.05 2.31 0.81; In -2.45 -1.23 1.75; O 2.22 1.50 -2.01; O -3.36 -0.77 -0.12; In 2.62 -0.61 2.22"}, "highest_top": {"distance_from_the_lowest_site_Å": 1.9, "film's_bonds_changed_since_then": {"broken": {"In–O": 20}, "made": {"In–O": 15}}, "neighbours_Å": "O 1.94, O 1.97, O 1.98, O 1.99", "guest's_Bader_charge_e": 2.42, "cell's_moment_μB": 0, "film's_strain_energy_eV": 8.78, "atoms_within_3.6_Å_of_the_guest_xyz": "O 1.71 0.65 -0.65; O -0.31 -1.62 -1.07; O -1.77 0.66 0.59; O 0.75 -0.04 1.85; O -1.33 1.27 -1.99; In -0.50 -0.63 -2.89; In -0.71 -1.43 2.59; O 0.15 3.02 0.39; In 2.29 1.73 1.05; O -1.96 -2.13 1.06; In -1.94 2.67 -0.31; O 0.82 -2.73 1.86; In -3.38 -0.83 -0.02; O 2.31 -2.50 -0.94"}, "hops": [{"top_eV": 2.51, "neighbours_at_the_top_Å": "O 1.94, O 1.98, O 2.00, O 2.10, O 2.39", "next_site_eV": 1.08, "neighbours_there_Å": "O 1.98, O 2.00, O 2.00, O 2.07, O 2.11", "guest_moves_Å": 0.1, "film's_largest_move_Å": 1.8, "lesser_sites_passed": 7}, {"top_eV": 3.63, "neighbours_at_the_top_Å": "O 1.92, O 2.04, O 2.08, O 2.14, O 2.19, O 2.62", "next_site_eV": 2.29, "neighbours_there_Å": "O 1.95, O 1.98, O 1.99, O 2.02, O 2.12", "guest_moves_Å": 2.9, "film's_largest_move_Å": 1.6, "lesser_sites_passed": 2}, {"top_eV": 4.09, "neighbours_at_the_top_Å": "O 1.94, O 1.97, O 1.98, O 1.99", "next_site_eV": 0.79, "neighbours_there_Å": "O 1.99, O 2.03, O 2.08, O 2.16, O 2.19, O 2.26, O 2.62", "guest_moves_Å": 3.3, "film's_largest_move_Å": 1.4, "lesser_sites_passed": 12}, {"top_eV": 3.86, "neighbours_at_the_top_Å": "O 1.95, O 1.96, O 2.00, O 2.10, O 2.20, In 2.71", "next_site_eV": 3.14, "neighbours_there_Å": "O 1.99, O 2.00, O 2.01, O 2.02, O 2.11", "guest_moves_Å": 3.7, "film's_largest_move_Å": 1.8, "lesser_sites_passed": 1}, {"top_eV": 3.92, "top_is": "the highest point of a pull or a band, as no saddle converged", "neighbours_at_the_top_Å": "O 1.97, O 1.97, O 2.00, O 2.03, O 2.53", "next_site_eV": 0.41, "neighbours_there_Å": "O 2.02, O 2.03, O 2.12, O 2.13, O 2.14, O 2.14", "guest_moves_Å": 2.1, "film's_largest_move_Å": 2.1, "lesser_sites_passed": 2}, {"top_eV": 3.5, "neighbours_at_the_top_Å": "O 1.96, O 1.99, O 2.02, O 2.03, O 2.31, O 2.61", "next_site_eV": 2.97, "neighbours_there_Å": "O 1.99, O 1.99, O 2.01, O 2.05, O 2.08", "guest_moves_Å": 3.3, "film's_largest_move_Å": 2.7, "lesser_sites_passed": 2}], "film's_bonds_changed_at_the_end": {"broken": {"In–O": 24}, "made": {"In–O": 20}}, "lasting_change_in_the_film_eV": 2.61}}}, "doubts": ["Some of these results are doubtful; see the notes after them."], "notes_on_the_results": {"doubts": ["In cell 2 the guest leaves the film damaged, so a lower way probably exists, which may be a collective one.", "The search in cell 2 was still finding lower chains or sites near its end."]}, "run_times": ["further relaxations at one charge, in r²SCAN at the searches' cutoff, in our DFT code, 2 runs (106 atoms): 1,982 to 2,520 s each on 8 vCPUs (Intel Xeon).", "a stretch of the search for hops, in r²SCAN at the searches' cutoff, in our DFT code, 7 runs (106 atoms): 5 to 7,604 s each on 16 vCPUs (AMD EPYC, AMD EPYC 9755, Intel Xeon, Intel Xeon 6975P-C).", "searches for saddles and their ends with a learned potential, and not DFT, 4 runs (106 atoms): 642 to 862 s each on one shared H100.", "saddles from proposed paths, in r²SCAN at the searches' cutoff, in our DFT code, 2 runs (106 atoms): 6,457 to 9,639 s each on 8 vCPUs (AMD EPYC 9755, Intel Xeon).", "single points in r²SCAN, with the search for lower states, in our DFT code, 8 runs (105 to 106 atoms): 92 to 1,148 s each on 8 vCPUs (AMD EPYC 9755).", "single points in r²SCAN, then r²SCAN+rVV10, then PBEsol, with the search for lower states, in our DFT code, 5 runs (106 atoms): 128 to 148 s each on 8 vCPUs (AMD EPYC 9755).", "single points in HSE06, then DD-PBE0, with the search for lower states, in our DFT code, 5 runs (106 atoms): 26 to 31 s each on one H100.", "relaxations of the film with the guest taken out, in r²SCAN at the searches' cutoff, in our DFT code, 2 runs (105 atoms): 491 to 2,385 s each on 4 vCPUs (AMD EPYC 9755, Intel Xeon).", "a stretch of the search for hops, in r²SCAN at the searches' cutoff, in our DFT code (106 atoms): 2,297 s on one H100."]}